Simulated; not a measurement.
{"formula": "NbVAl", "space_group": "Imma", "property": "altermagnetism and spin splitting", "method": {"name": "r²SCAN", "program": "dft", "known_error": "Its classing of a given order agreed with a second analysis for all 137 antiferromagnets in our tests, so it is as sure as the calculated order and structure."}, "caution": "The crystal's structure or ground state is in some doubt; see the notes after the results.", "structure": {"cell": {"a": 4.91, "b": 5.168, "c": 7.401}, "sites": [["Nb", "4e", 0, 0.25, 0.6307], ["V", "4c", 0.25, 0.25, 0.25], ["Al", "4a", 0, 0, 0]], "relaxed_in": "r²SCAN", "starting_structure": "a calculated one from the Alexandria database"}, "values": {"is_altermagnet": false, "largest_spin_moment_within_a_sphere_μB": 0.77}, "ground_state": {"method": "r²SCAN", "program": "dft", "energy_above_hull_meV_per_atom": 107, "magnetic_order": "antiferromagnetic"}, "notes_on_the_results": {"notes": ["In the calculated order, spins are opposed in all of the V–V pairs at 2.46 Å. The real crystal's pattern can be another.", "It isn't an altermagnet, since a translation takes one spin's atoms to the other's, which makes the two spins' bands the same at every k-point. None of the orders that were searched is one.", "The remaining notes are on the crystal's structure and ground state.", "Only some starts reach its moments, and DFT often gives such a metal moments that the real one lacks, so this one's may not be real."]}}